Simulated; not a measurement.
{"formula": "V5P3", "space_group": "P6_3/mcm", "property": "phonon-limited electrical resistivity", "method": {"name": "An attempt at harmonic phonons and their coupling to each spin's electrons by linear response in PBEsol, without spin–orbit coupling", "program": "dft", "known_error": "It leaves out magnons and disorder of the spins, and in our tests it gave 0.24 to 0.79 times the measured resistivities of seven magnets that are ordered at 300 K, and Fe's current a polarisation of 21%, against 77% measured in a film (arXiv:2412.20531)."}, "notes": ["It's in PBEsol since we don't run r²SCAN's linear response on magnets."], "caution": "The crystal's structure or ground state is in some doubt; see the notes after the results.", "values": {"resistivity_300K_microohm_cm": null}, "structure": {"cell": {"a": 6.923, "c": 4.787}, "sites": [["V", "4d", "1/3", "2/3", 0], ["V", "6g", 0.2552, 0, 0.25], ["P", "6g", 0.6139, 0, 0.25]], "relaxed_in": "r²SCAN", "starting_structure": "a calculated one from the Materials Project"}, "ground_state": {"method": "r²SCAN", "program": "dft", "energy_above_hull_meV_per_atom": 63, "magnetic_order": "ferrimagnetic", "kind_of_order_is_decided_in_this_method": false}, "notes_on_the_results": {"notes": ["No value is given. PBEsol loses its moments, so the response would be of another state than the ground state's. Either state may be the real one.", "The remaining notes are on the crystal's structure and ground state.", "The magnetic order is undecided, since the lowest states are too close to rank with confidence. DFT often gives a metal weak moments that the real one lacks, so this one's may not be real."]}, "run_times": {"this_property": ["PBEsol single point (16 atoms, 48 k-points, spin-polarised): 11 s on 4 vCPUs (AMD EPYC).", "PBEsol single point (16 atoms, 539 k-points, spin-polarised): 17 s on 16 vCPUs (AMD EPYC).", "PBEsol relaxation, 2 runs (16 atoms): 14 s (192 k-points, 7 steps) and 15 s (539 k-points, 3 steps) on 16 vCPUs (AMD EPYC).", "Together these used 13 vCPU-minutes."]}}